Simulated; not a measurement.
{"formula": "ZnTeO4", "space_group": "Pbcn", "property": "refractive index and optical absorption", "method": {"name": "r²SCAN by independent particles, moved to HSE06's gap, without excitons, local fields, phonons or spin–orbit coupling", "program": "dft", "known_error": "In our tests on 54 crystals with direct gaps over 1.2 eV, it missed the refractive index measured below the gap by 3% on average, while Abbe numbers were about a quarter too high, and absorption near the edge was often only half the measured."}, "notes": ["If p, d or f levels of Te form a band edge, spin–orbit coupling mixes them, which can brighten a weak or forbidden transition, though not one that parity forbids, and can shrink the spread between polarisations.", "The onsets share the error of HSE06's gap. In our tests on 31 oxides and halides of Zn, Cd, Ga, In, Ge, Sn or Sb, HSE06's gap was nearly always narrower than the measured one, by 0.55 eV on average.", "The remaining notes are on the crystal's structure and ground state.", "The gap of an oxide of Zn, Cd, In or tetravalent Sn in r²SCAN is often half the real one."], "values": {"refractive_index_at_long_wavelengths": 2.02, "electronic_permittivity": 4.1, "refractive_index_at_589_nm": 2.09, "refractive_index_at_589_nm_by_polarisation": {"along a": 2.1, "along b": 2.06, "along c": 2.11}, "birefringence_at_long_wavelengths": 0.053, "birefringence_at_589_nm": 0.047, "abbe_number": null, "onset_of_direct_absorption_at_1_per_μm_eV": 2.96, "onset_above_band_gap_eV": 0.53, "onset_of_direct_absorption_at_10_per_μm_eV": 3.99, "direct_absorption_at_589_nm_per_μm": 0, "efficiency_of_an_ideal_solar_cell_0.5_μm_thick_by_direct_absorption_percent": 5.8}, "structure": {"cell": {"a": 4.678, "b": 5.569, "c": 10.332}, "sites": [["Zn", "4a", 0, 0, 0], ["Te", "4c", 0, 0.3085, 0.25], ["O", "8d", 0.1856, 0.2836, 0.0908], ["O", "8d", 0.2424, 0.046, 0.3244]], "relaxed_in": "r²SCAN", "starting_structure": "a guess, made by putting other elements into another crystal's structure, and relaxing or resizing it with learned potentials"}, "ground_state": {"method": "r²SCAN", "program": "dft", "energy_above_hull_meV_per_atom": 0, "magnetic_order": "none"}, "notes_on_the_results": {"notes": ["Every transition is moved up by 1.16 eV, which makes the least direct gap 2.43 eV, as in HSE06. That is also its band gap.", "The transition across r²SCAN's least direct gap, at Γ, is forbidden or nearly so: its Kane energy 2|p|²/m is under 0.01 eV. The first transition at that point whose mean Kane energy is 1 eV or more lies 0.96 eV higher.", "Direct absorption that is under 1 per μm, but can still matter in a thick piece, begins at the least direct gap of 2.43 eV.", "Some polarisation reaches 1 per μm at 2.85 eV, and at 3.15 eV all of them do, a spread of 0.30 eV. By axis, it is first reached at 2.85 eV along a, 3.01 eV along b and 3.15 eV along c.", "Up to 9 eV, the mean ε₂, smoothed by 0.1 eV, has a peak of 2.3 at 5.7 eV.", "The mean index rises by 0.0633 from 656 to 486 nm, for an Abbe number of 17.2, which doesn't count, since the crystal absorbs at or near those wavelengths.", "Sunlight (AM1.5G) offers 7.1 mA/cm² above the band gap of 2.43 eV, of which a film 500 nm thick on a mirror, with no reflection at its front, absorbs 3.0. With only the radiative loss of a perfect absorber with that gap, a film's efficiency would be 5.8%."]}, "run_times": {"this_property": ["HSE06 single point (24 atoms, 64 k-points): 35 s on 16 vCPUs (AMD EPYC).", "r²SCAN single point with independent-particle optics (24 atoms, 64 k-points, 167 bands, k·p interpolation between the k-points): 80 s on 4 vCPUs (AMD EPYC).", "r²SCAN single point with independent-particle optics (24 atoms, 64 k-points, 1 k-point for the optics, 30 empty bands): 26 s on 4 vCPUs (AMD EPYC).", "Together these used 16 vCPU-minutes."]}}